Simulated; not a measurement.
{"formula": "InAl7N8", "space_group": "Cm", "property": "self-trapping of a carrier as a small polaron", "of": {"carrier": "electron"}, "method": {"name": "r²SCAN supercell at one k-point, searched from several distortions in PBEsol, with the carrier's self-interaction avoided by taking its energy from an orbital of the distorted, neutral cell and its forces from a run with a twentieth of it, and corrected for the cell's size", "program": "VASP 6.6.1, with our DFT code for the permittivities, and pydefect 0.10.1 for the correction", "known_error": "In 34 cases in oxides and halides, of which only three were free holes, it agreed with measurement on whether a carrier traps itself."}, "notes": ["A starting distortion around a single atom was calculated for In, and for no other element.", "Only a few of the crystal's bonds and sites were distorted, so a trap elsewhere isn't ruled out.", "The remaining notes are on the crystal's structure and ground state.", "The gap in r²SCAN is typically 20 to 30% too narrow, by our tests."], "values": {"trapping_energy_eV": 0.0}, "structure": {"cell": {"a": 10.17, "b": 6.314, "c": 7.463, "beta": 132.77}, "sites": [["In", "2a", 0, 0, 0], ["Al", "2a", 0.0872, 0, 0.6678], ["Al", "2a", 0.5007, 0, 0.0077], ["Al", "2a", 0.5767, 0, 0.6676], ["Al", "4b", 0.2497, 0.2528, 0.5039], ["Al", "4b", 0.3372, 0.2498, 0.1753], ["N", "2a", 0.2086, 0, 0.0022], ["N", "2a", 0.277, 0, 0.6696], ["N", "2a", 0.6919, 0, 0.0059], ["N", "2a", 0.7505, 0, 0.6437], ["N", "4b", 0.0273, 0.2674, 0.1858], ["N", "4b", 0.4389, 0.2528, 0.5055]], "relaxed_in": "r²SCAN", "starting_structure": "an ordered model of a disordered alloy, made by putting other elements into a structure from the Materials Project or the Crystallography Open Database and relaxing it with the learned potential PET-OMat"}, "ground_state": {"method": "r²SCAN", "program": "our DFT code", "energy_above_hull_meV_per_atom": 46, "magnetic_order": "none"}, "notes_on_the_results": {"notes": ["The supercell has 64 atoms, and its images lie 9.8 Å apart. In that cell, at one mean-value k-point, away from Γ, VASP relaxed one starting distortion with PBEsol, and then with r²SCAN the lowest that stayed localised. In r²SCAN, at that k-point, the undistorted cell's lowest empty orbital is 73% on N, 15% on In and 12% on Al, counting only what lies within spheres about the atoms, which would miss much of it if it is s-like.", "No self-trapped electron was found. Held on and around one In (one with 4 N neighbours), it costs 0.75 eV more than a free electron at the conduction-band bottom, and is on the verge of spreading out. So the trapping energy is given as 0. A large polaron, wider than the cell, isn't ruled out."]}, "run_times": {"this_property": ["Our DFT code, r²SCAN single point (16 atoms, 63 k-points): 10 s on 4 vCPUs (AMD EPYC).", "Our DFT code, r²SCAN DFPT Γ-point phonons, permittivity and Born charges with their ground state (16 atoms, 63 k-points, 63-point k-mesh for the density and further k-points of its own for the field's response): 34 s on 16 vCPUs (Intel Xeon).", "pydefect, finite-size charge corrections, 2 runs: 3 s each on 4 vCPUs (AMD EPYC)."]}}